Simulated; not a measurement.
{"material": "Ag(111) on N-ended TaN(11−21) (ε-TaN structure)", "family": "metal films on conducting carbides and nitrides", "design": {"metal": "Ag(111)", "substrate": "epsilon-TaN(11-21):N"}, "interface": "Ag(111) on N-ended TaN(11−21) (ε-TaN structure)", "metal_structure": "fcc", "model": "A clean film on a clean face, at 0 K. It is strained to a common cell with at least six of its atoms to a layer, and never to a smaller one or a multiple of that, even where the two lattices match, so it usually meets the face at many different sites. The work of adhesion is the work to part them, or twice the metal's surface energy if that is less. The contact angle follows from it by the Young–Dupré equation.", "method": "r²SCAN+rVV10 with PAW at 450 eV, in the DFT code. The learned potential PET-MAD searched for the face's reconstruction and the film's placing, and DFT relaxed the lowest that it found, with the ceramic's lower half held and the film's outer layers rigid. There is no dipole correction. Each material's crystal and surface energy, and an insulator's band edges, were calculated once beforehand, and aren't among this design's timed runs.", "check_against_measurements": {"summary": "The work of adhesion was compared with published wetting, mostly read at second hand (Samsonov 1980, Xiao 1996, Nicholas 1998, Frage 2002, and others). Nearly all is of liquid drops, whose works were divided by 0.78, the median ratio of the liquids' measured tensions to the calculated surface energies. Only six pairs on these crystals were scored, too few for a verdict. Changes between Ag, Cu, Co and Ni on TiN were 0.89 J/m² off, against 1.68 for predicting none. The one change of substrate was 2.7 J/m² off, against a single doubtful angle for Co on ZrN, so the least change is supported only for a change of metal. On TiN and TiC, Ag, Cu, Co and Sn came out 0.5 to 1.2 J/m² too high. Pairs that reacted in the laboratory or were disputed were left out, though some are allowed here, such as Co on TiC. The angle was not scored, and the height is unchecked. Those six are all on the rock salt structure. Two that were found later, Cu on Mo₂C and Ag on Ti₂SnC, were missed by 0.1 and 0.2 J/m². The second was calculated to wet fully, so its value is just twice silver's surface energy. The other structures are unchecked, as are films of Sb, Bi and compounds.", "properties": {"work of adhesion": {"bar": "missed, with an error in a change of 1.30 J/m² where at most 0.45 was allowed, on 4 independent changes where 8 were needed", "least_change_taken_as_resolved": "1.5 J/m²"}}}, "warnings": ["This face's ending names its highest atoms, or an ionic crystal's highest cation, which needn't make up its whole outer plane."], "work_of_adhesion_J_per_m2": 1.69, "work_to_part_J_per_m2": 1.69, "work_to_part_before_sides_relax_J_per_m2": 1.97, "work_to_part_by_PET_MAD_J_per_m2": 1.18, "given_back_as_sides_relax_J_per_m2": {"film": 0.13, "ceramic": 0.15}, "contact_angle_degrees": 69, "metal_surface_energy_J_per_m2": 1.24, "ceramic_surface_energy_mean_of_both_faces_J_per_m2": 3.29, "first_layer_above_highest_ceramic_atom_angstrom": 1.95, "first_layer_to_nearest_ceramic_atom": {"Ag–Ta": {"least_angstrom": 2.78, "mean_angstrom": 3.05, "film_atoms": 10, "film_atoms_near_the_least": 8, "near_means_within_angstrom": 0.35}, "Ag–N": {"least_angstrom": 2.27, "mean_angstrom": 2.78, "film_atoms": 10, "film_atoms_near_the_least": 4, "near_means_within_angstrom": 0.35}}, "in_the_top_angstrom_of_a_cell_of_the_bare_face": "2 N and 1 Ta", "area_angstrom2": 70.0, "film_principal_strains": [0.0325, -0.0573], "angle_as_laid_between_film_shortest_in_plane_bond_and_face_shortest_repeat_degrees": 0.0, "k_mesh": [4, 2, 1], "crystals": ["TaN is indexed in P-62m, with a = 5.189 Å, c = 2.904 Å, as DFT relaxed it. It started from the Crystallography Open Database's entry 2106407, which PET-MAD relaxed first."], "structure_relaxed_by_PET_MAD": {"cell_angstrom": [[5.946, 0.0, 0.0], [1.691, 11.772, 0.0], [0.0, 0.0, 28.705]], "elements": ["Ta", "Ta", "N", "N", "N", "N", "N", "N", "Ta", "Ta", "Ta", "Ta", "Ta", "Ta", "N", "N", "N", "N", "N", "N", "Ta", "Ta", "Ta", "Ta", "Ta", "Ta", "N", "N", "N", "N", "N", "N", "Ta", "Ta", "Ta", "Ta", "Ta", "Ta", "N", "N", "N", "N", "N", "N", "Ta", "Ta", "Ta", "Ta", "Ta", "Ta", "N", "N", "N", "N", "N", "N", "Ta", "Ta", "Ta", "Ta", "Ag", "Ag", "Ag", "Ag", "Ag", "Ag", "Ag", "Ag", "Ag", "Ag", "Ag", "Ag", "Ag", "Ag", "Ag", "Ag", "Ag", "Ag", "Ag", "Ag", "Ag", "Ag", "Ag", "Ag", "Ag", "Ag", "Ag", "Ag", "Ag", "Ag", "Ag", "Ag", "Ag", "Ag", "Ag", "Ag", "Ag", "Ag", "Ag", "Ag"], "positions_angstrom": [[5.87, 7.281, 13.683], [5.014, 1.406, 13.71], [2.881, 10.147, 13.622], [2.064, 4.241, 13.601], [5.352, 9.101, 13.94], [4.578, 3.242, 13.984], [5.374, 11.778, 13.253], [4.541, 5.891, 13.254], [6.858, 10.168, 13.081], [6.047, 4.286, 13.08], [2.51, 6.151, 13.115], [1.652, 0.271, 13.106], [3.934, 9.147, 12.237], [3.11, 3.252, 12.228], [6.744, 5.949, 11.782], [5.888, 0.054, 11.78], [5.706, 9.787, 11.334], [4.875, 3.906, 11.335], [3.084, 7.469, 11.444], [2.234, 1.584, 11.442], [6.966, 7.992, 11.136], [6.116, 2.107, 11.144], [4.676, 6.038, 11.133], [3.825, 0.152, 11.133], [2.548, 10.784, 10.228], [1.704, 4.898, 10.226], [5.33, 7.573, 9.768], [4.484, 1.687, 9.768], [4.315, 11.439, 9.424], [3.47, 5.553, 9.424], [1.648, 9.128, 9.424], [0.802, 3.241, 9.424], [3.246, 7.691, 9.216], [2.4, 1.805, 9.216], [5.51, 9.653, 9.216], [4.664, 3.767, 9.216], [6.214, 6.555, 8.24], [5.368, 0.669, 8.24], [3.938, 9.183, 7.776], [3.093, 3.297, 7.776], [2.055, 7.197, 7.514], [1.209, 1.311, 7.514], [6.17, 10.76, 7.514], [5.324, 4.874, 7.514], [1.837, 9.338, 7.27], [0.992, 3.452, 7.27], [4.081, 11.279, 7.268], [3.236, 5.393, 7.268], [4.863, 8.114, 6.273], [4.017, 2.227, 6.273], [2.45, 10.895, 5.946], [1.604, 5.009, 5.946], [6.622, 8.833, 5.5], [5.776, 2.947, 5.5], [3.898, 6.472, 5.503], [3.052, 0.586, 5.503], [1.782, 7.023, 5.502], [0.936, 1.137, 5.502], [6.379, 11.007, 5.502], [5.533, 5.121, 5.502], [5.356, 3.85, 16.087], [2.38, 3.905, 15.878], [0.988, 6.249, 16.06], [3.949, 6.303, 16.085], [2.43, 8.494, 15.311], [1.077, 10.99, 16.095], [5.502, 8.65, 16.216], [3.949, 10.881, 16.054], [0.945, 1.5, 15.883], [3.748, 1.483, 16.242], [5.321, 2.22, 18.471], [2.303, 2.246, 18.454], [0.893, 4.58, 18.394], [3.842, 4.57, 18.394], [2.426, 6.933, 18.433], [1.031, 9.293, 18.453], [5.406, 6.933, 18.482], [3.909, 9.271, 18.419], [2.52, 11.658, 18.47], [5.461, 11.603, 18.484], [-0.681, 0.541, 20.852], [2.292, 0.541, 20.852], [0.846, 2.896, 20.852], [3.82, 2.896, 20.852], [2.374, 5.25, 20.852], [0.928, 7.604, 20.852], [5.347, 5.25, 20.852], [3.901, 7.604, 20.852], [2.456, 9.959, 20.852], [5.429, 9.959, 20.852], [5.32, 3.68, 23.205], [2.346, 3.68, 23.205], [0.901, 6.035, 23.205], [3.874, 6.035, 23.205], [2.428, 8.389, 23.205], [0.983, 10.744, 23.205], [5.402, 8.389, 23.205], [3.956, 10.744, 23.205], [0.819, 1.326, 23.205], [3.792, 1.326, 23.205]]}, "structure_relaxed_by_DFT": {"cell_angstrom": [[5.946, 0.0, 0.0], [1.691, 11.772, 0.0], [0.0, 0.0, 28.705]], "elements": ["Ta", "Ta", "N", "N", "N", "N", "N", "N", "Ta", "Ta", "Ta", "Ta", "Ta", "Ta", "N", "N", "N", "N", "N", "N", "Ta", "Ta", "Ta", "Ta", "Ta", "Ta", "N", "N", "N", "N", "N", "N", "Ta", "Ta", "Ta", "Ta", "Ta", "Ta", "N", "N", "N", "N", "N", "N", "Ta", "Ta", "Ta", "Ta", "Ta", "Ta", "N", "N", "N", "N", "N", "N", "Ta", "Ta", "Ta", "Ta", "Ag", "Ag", "Ag", "Ag", "Ag", "Ag", "Ag", "Ag", "Ag", "Ag", "Ag", "Ag", "Ag", "Ag", "Ag", "Ag", "Ag", "Ag", "Ag", "Ag", "Ag", "Ag", "Ag", "Ag", "Ag", "Ag", "Ag", "Ag", "Ag", "Ag", "Ag", "Ag", "Ag", "Ag", "Ag", "Ag", "Ag", "Ag", "Ag", "Ag"], "positions_angstrom": [[5.769, 7.26, 13.677], [4.958, 1.378, 13.68], [2.93, 10.172, 13.6], [2.097, 4.285, 13.59], [5.419, 9.15, 13.961], [4.619, 3.259, 13.992], [5.373, 11.716, 13.194], [4.528, 5.808, 13.191], [6.875, 10.14, 13.06], [6.054, 4.262, 13.06], [2.481, 6.195, 13.141], [1.634, 0.298, 13.135], [3.959, 9.13, 12.237], [3.127, 3.252, 12.234], [6.764, 5.971, 11.791], [5.915, 0.083, 11.792], [5.708, 9.79, 11.31], [4.872, 3.906, 11.313], [3.077, 7.469, 11.405], [2.237, 1.588, 11.411], [6.963, 7.989, 11.129], [6.122, 2.105, 11.132], [4.686, 6.036, 11.124], [3.84, 0.153, 11.127], [2.536, 10.793, 10.226], [1.693, 4.906, 10.224], [5.33, 7.573, 9.768], [4.484, 1.687, 9.768], [4.315, 11.439, 9.424], [3.47, 5.553, 9.424], [1.648, 9.128, 9.424], [0.802, 3.241, 9.424], [3.246, 7.691, 9.216], [2.4, 1.805, 9.216], [5.51, 9.653, 9.216], [4.664, 3.767, 9.216], [6.214, 6.555, 8.24], [5.368, 0.669, 8.24], [3.938, 9.183, 7.776], [3.093, 3.297, 7.776], [2.055, 7.197, 7.514], [1.209, 1.311, 7.514], [6.17, 10.76, 7.514], [5.324, 4.874, 7.514], [1.837, 9.338, 7.27], [0.992, 3.452, 7.27], [4.081, 11.279, 7.268], [3.236, 5.393, 7.268], [4.863, 8.114, 6.273], [4.017, 2.227, 6.273], [2.45, 10.895, 5.946], [1.604, 5.009, 5.946], [6.622, 8.833, 5.5], [5.776, 2.947, 5.5], [3.898, 6.472, 5.503], [3.052, 0.586, 5.503], [1.782, 7.023, 5.502], [0.936, 1.137, 5.502], [6.379, 11.007, 5.502], [5.533, 5.121, 5.502], [5.37, 3.869, 16.063], [2.422, 3.905, 15.902], [1.011, 6.237, 16.012], [3.971, 6.315, 16.015], [2.466, 8.469, 15.224], [1.111, 10.991, 16.031], [5.526, 8.667, 16.176], [3.985, 10.891, 15.99], [0.965, 1.518, 15.837], [3.772, 1.49, 16.189], [5.348, 2.193, 18.398], [2.323, 2.216, 18.404], [0.918, 4.556, 18.351], [3.861, 4.549, 18.356], [2.449, 6.911, 18.378], [1.06, 9.266, 18.383], [5.429, 6.912, 18.403], [3.93, 9.252, 18.364], [2.546, 11.63, 18.395], [5.488, 11.574, 18.411], [-0.66, 0.473, 20.767], [2.314, 0.473, 20.767], [0.868, 2.828, 20.767], [3.841, 2.828, 20.767], [2.395, 5.182, 20.767], [0.95, 7.537, 20.767], [5.368, 5.182, 20.767], [3.923, 7.537, 20.767], [2.477, 9.891, 20.767], [5.45, 9.891, 20.767], [5.341, 3.612, 23.12], [2.368, 3.612, 23.12], [0.922, 5.967, 23.12], [3.896, 5.967, 23.12], [2.45, 8.321, 23.12], [1.004, 10.676, 23.12], [5.423, 8.321, 23.12], [3.977, 10.676, 23.12], [0.84, 1.258, 23.12], [3.814, 1.258, 23.12]]}, "run_times": ["search of a film's placings with PET-MAD (100 atoms): 95 s on 16 vCPUs (AMD EPYC).", "r²SCAN+rVV10 relaxation of a slab, 5 runs (40 to 100 atoms): 41 to 469 s each on 16 vCPUs (AMD EPYC, Intel Xeon)."]}